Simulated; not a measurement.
{"material": "amorphous SiO₂/largely crystalline HfO₂ with an oxide layer of 50% Ca and 50% Dy", "family": "dipole layers between amorphous silica and largely crystalline hafnia", "design": {"dopant": "Ca", "codopant": "Dy", "share": 50}, "added_cations_1e14_per_cm2": {"Ca": 3.63, "Dy": 3.63}, "method": "Learned potentials made this structure. NEP89 quenched the two films, and PET-MAD relaxed them, and then, with every mass set to 25 u, melted the middle of the stack at 5000 K, held it at 3200 K for 4.5 ps, cooled it to 1400 K in 9 ps and then to 100 K, and relaxed it. r²SCAN in our DFT code at 500 eV (PAW, Γ point, dipole correction) then relaxed it for up to 12 steps, towards 0.12 eV/Å. Atoms tagged 0 stayed where the potentials put them, and those tagged 2 moved as one body. The undoped stacks' and crystalline oxides' values were calculated beforehand in our DFT code, with the same PAW files. A threshold shift is the vacuum step of a blank, which is the same stack with a layer of HfO₂, less this stack's. The learned potential is poor for open 4f shells, so it melted Y in place of Dy, and only the DFT relaxation tells the two apart. There Dy is trivalent, with its 4f electrons held in the core, so their levels are left out of the gap.", "check_against_measurements": "This method missed its check: for six elements, differences between mean shifts were 0.32 V off, where 0.25 was allowed and predicting no change gives 0.44. That supports a large change's direction, and not its size. The other quantities are unchecked. No measured shift was compared for Ca. Measured with Dy alone, in other stacks: about −0.25 V from a 1 nm cap, of which an unknown share reached the interface (Van Elshocht et al., Journal of Vacuum Science and Technology B 27, 209, 2009).", "limits": "There is no silicon channel, gate metal or fixed charge, and the layer was put at the interface by hand. The potentials have no explicit long-range electrostatics. PET-MAD's energies favour large dipoles more than r²SCAN's do, so it probably exaggerates differences between layers. The slab's free faces can set its gap. The melt's height is fixed by an assumed volume for each oxide, which the added thickness mostly repeats.", "note": "This is one small glass. Its step scatters from glass to glass by 0.6 to 1.2 V, depending on the layer, so only the mean of many is a prediction. A state's shares are as our DFT code divides it among the atoms, and another division would give other shares.", "caution": "Some of these results are doubtful; see the notes after them.", "zero_of_the_shifts": "The blank only adds HfO₂ to HfO₂, which should shift nothing, yet its vacuum step lies 0.26 ± 0.05 V from that of the stack with no layer, for an unknown cause. So the zero of these shifts is unsure by about that much, and those from the blank were mostly more negative than the measured ones.", "threshold_shift_of_all_cells_V": {"mean": -0.68, "standard_error": 0.082, "cells": 128, "mean_from_the_stack_with_no_layer": -0.415}, "r2SCAN": {"vacuum_step_hafnia_less_silica_eV": -1.641, "slab_gap_eV": 3.687, "highest_filled_state_shares": {"Si": 0.0, "O": 0.95, "Hf": 0.03, "Dy": 0.01, "Ca": 0.0}, "lowest_empty_state_shares": {"Si": 0.0, "O": 0.45, "Hf": 0.49, "Dy": 0.06, "Ca": 0.0}, "threshold_shift_V": 0.237, "largest_force_left_eV_per_angstrom": 0.105, "dopants": {"Ca": {"effective_coordination_number": 4.73, "oxygen_bond_angstrom": 2.315, "share_of_its_oxygens_on_Si": 0.47, "share_of_its_oxygens_on_Hf": 0.59}, "Dy": {"effective_coordination_number": 5.15, "oxygen_bond_angstrom": 2.247, "share_of_its_oxygens_on_Si": 0.16, "share_of_its_oxygens_on_Hf": 0.89}}, "Si_O_Si_bridges": 44, "oxygens_on_one_Si": 8, "O_O_bonds": 0}, "structure_from_the_learned_potentials": {"cell_angstrom": [10.5, 10.5, 28.0], "elements": "Si O Si O O Si Si O Si O O O O Si O Si O O O O Si O Si O O Si Si Si O O O O Si O O Si O O O Si O O O Si O Si O O O O O O O Si Si O O O O O O O Si Si Si O Si O O Si O O O Hf O O O Hf Hf O Hf O O O O O O O O O O Hf O O O Hf O O O Hf O O O O O Hf O O O Hf O Hf O Hf Hf O Hf O O O O O Hf Hf O Hf Hf O O O Hf O Hf Hf O O Hf O O O Hf O Hf Hf O O Dy Dy O Ca Ca O O O O O O Ca Ca Dy O Dy", "tags": "000011000110111111111010000111101010110101001101010011001110000000001100122111212212122122211111112122112221221221221211122211112212211221222111111111111111111111", "positions_angstrom": [[4.75, 7.036, 8.351], [2.42, 5.132, 5.605], [0.911, 1.338, 5.87], [9.968, 1.146, 5.101], [8.326, 0.343, 11.73], [7.509, 5.793, 9.026], [4.015, 5.354, 5.982], [6.361, 6.863, 8.561], [9.177, 10.267, 5.534], [10.262, 8.548, 9.331], [5.744, 0.121, 11.38], [8.077, 5.046, 7.703], [3.495, 4.008, 12.675], [4.31, 0.501, 10.674], [7.278, 4.767, 10.274], [8.961, 8.191, 10.182], [2.557, 4.129, 10.113], [9.329, 8.157, 11.747], [4.516, 0.777, 9.094], [2.253, 8.597, 9.062], [1.408, 4.628, 9.11], [4.184, 5.686, 7.591], [3.017, 8.246, 10.459], [8.884, 2.545, 7.815], [4.571, 6.675, 5.194], [6.017, 2.934, 5.957], [1.333, 4.062, 6.198], [7.194, 0.036, 10.64], [2.209, 7.465, 11.553], [9.226, 4.886, 12.311], [3.396, 9.749, 11.028], [9.097, 10.41, 7.174], [10.186, 3.943, 11.462], [2.568, 8.235, 5.213], [3.745, 1.909, 11.296], [8.727, 3.839, 6.842], [0.429, 0.307, 12.287], [7.071, 1.126, 9.428], [7.56, 3.459, 5.753], [2.122, 3.661, 13.489], [10.188, 4.301, 6.205], [6.539, 3.091, 12.468], [1.618, 2.688, 5.364], [0.97, 7.788, 8.566], [1.205, 6.201, 8.794], [9.8, 0.921, 11.309], [4.386, 8.223, 7.29], [9.497, 2.492, 11.611], [6.209, 0.022, 7.209], [9.904, 0.817, 9.659], [0.701, 8.116, 7.032], [10.209, 9.089, 5.013], [0.037, 4.214, 9.903], [3.643, 3.552, 11.111], [6.171, 10.5, 5.579], [0.667, 1.459, 7.469], [8.651, 6.701, 9.687], [4.998, 4.228, 10.656], [4.28, 7.381, 9.856], [5.818, 1.536, 5.118], [7.659, 10.104, 5.004], [1.819, 3.884, 7.72], [4.148, 8.184, 5.668], [5.887, 1.155, 8.319], [1.2, 8.951, 5.727], [4.926, 4.071, 5.565], [9.696, 1.158, 8.06], [5.078, 9.391, 5.078], [1.018, 3.764, 12.355], [6.332, 4.408, 11.568], [1.77, 10.483, 5.739], [5.759, 2.565, 7.528], [7.3, 7.758, 19.369], [4.248, 2.651, 22.572], [0.248, 9.655, 20.984], [7.065, 4.748, 19.269], [4.384, 1.052, 18.476], [7.797, 9.681, 18.553], [6.914, 7.901, 21.469], [1.701, 0.87, 19.382], [4.25, 6.15, 22.571], [3.105, 0.902, 22.994], [2.84, 3.175, 17.458], [5.547, 7.9, 22.942], [5.855, 2.985, 17.723], [0.25, 6.153, 20.984], [5.498, 9.654, 20.986], [1.877, 4.586, 14.75], [0.295, 4.401, 22.939], [8.024, 2.651, 21.18], [8.026, 6.152, 21.179], [7.653, 4.038, 17.161], [5.724, 9.415, 17.776], [9.355, 2.934, 17.563], [9.158, 5.519, 17.459], [5.852, 6.307, 18.786], [6.942, 0.738, 19.354], [4.214, 6.584, 15.438], [8.354, 4.401, 22.992], [2.566, 6.294, 18.861], [5.495, 2.652, 20.985], [3.106, 7.902, 22.993], [0.723, 0.811, 16.472], [2.026, 6.151, 17.054], [0.245, 2.65, 20.981], [9.5, 2.65, 22.568], [3.104, 4.402, 22.996], [7.141, 7.414, 14.742], [5.546, 4.4, 22.941], [9.502, 9.65, 22.572], [6.529, 5.992, 16.941], [9.499, 6.15, 22.569], [0.298, 0.902, 22.941], [9.16, 1.216, 16.501], [1.663, 4.402, 21.468], [2.776, 9.652, 21.182], [4.194, 9.602, 18.99], [5.498, 6.151, 20.984], [9.48, 0.304, 18.398], [7.668, 10.349, 16.634], [1.624, 4.547, 19.418], [8.356, 0.903, 22.996], [4.25, 9.652, 22.57], [6.913, 0.901, 21.47], [9.293, 8.19, 17.601], [8.657, 6.923, 16.04], [1.037, 0.717, 14.373], [2.88, 9.284, 17.606], [2.773, 2.652, 21.183], [2.777, 6.15, 21.182], [5.934, 0.983, 16.94], [5.546, 0.903, 22.943], [1.662, 0.901, 21.467], [3.224, 4.824, 16.156], [4.209, 7.544, 19.205], [8.025, 9.652, 21.188], [1.665, 7.901, 21.468], [1.22, 7.73, 19.369], [8.356, 7.899, 22.995], [0.297, 7.903, 22.94], [6.912, 4.401, 21.468], [4.255, 5.061, 18.478], [5.898, 5.756, 14.825], [4.295, 2.97, 18.866], [7.416, 2.299, 15.951], [7.625, 9.114, 9.98], [0.842, 2.639, 18.524], [9.445, 6.631, 19.191], [1.88, 9.49, 14.486], [4.843, 2.167, 13.813], [8.357, 3.063, 13.76], [4.868, 0.573, 15.412], [4.885, 4.033, 15.195], [2.384, 2.136, 14.004], [9.631, 1.372, 14.533], [6.303, 5.649, 12.694], [7.889, 4.878, 15.208], [0.809, 8.253, 12.962], [3.787, 8.937, 15.595], [8.337, 6.715, 12.948], [9.829, 7.124, 14.526], [0.829, 9.69, 18.223]]}, "structure_after_r2SCAN": {"cell_angstrom": [10.5, 10.5, 28.0], "elements": "Si O Si O O Si Si O Si O O O O Si O Si O O O O Si O Si O O Si Si Si O O O O Si O O Si O O O Si O O O Si O Si O O O O O O O Si Si O O O O O O O Si Si Si O Si O O Si O O O Hf O O O Hf Hf O Hf O O O O O O O O O O Hf O O O Hf O O O Hf O O O O O Hf O O O Hf O Hf O Hf Hf O Hf O O O O O Hf Hf O Hf Hf O O O Hf O Hf Hf O O Hf O O O Hf O Hf Hf O O Dy Dy O Ca Ca O O O O O O Ca Ca Dy O Dy", "tags": "000011000110111111111010000111101010110101001101010011001110000000001100122111212212122122211111112122112221221221221211122211112212211221222111111111111111111111", "positions_angstrom": [[4.75, 7.036, 8.351], [2.42, 5.132, 5.605], [0.911, 1.338, 5.87], [9.968, 1.146, 5.101], [8.294, 0.371, 11.728], [7.489, 5.775, 9.027], [4.015, 5.354, 5.982], [6.361, 6.863, 8.561], [9.177, 10.267, 5.534], [10.164, 8.472, 9.219], [5.724, 0.133, 11.38], [8.077, 5.046, 7.703], [3.413, 4.076, 12.585], [4.295, 0.509, 10.673], [7.223, 4.652, 10.167], [8.917, 8.228, 10.163], [2.45, 4.06, 10.098], [9.369, 8.292, 11.7], [4.514, 0.771, 9.092], [2.194, 8.652, 9.108], [1.365, 4.634, 9.083], [4.184, 5.686, 7.591], [2.994, 8.258, 10.474], [8.884, 2.545, 7.815], [4.571, 6.675, 5.194], [6.017, 2.934, 5.957], [1.333, 4.062, 6.198], [7.167, 0.064, 10.639], [2.194, 7.474, 11.571], [9.153, 4.933, 12.241], [3.387, 9.756, 11.044], [9.097, 10.41, 7.174], [10.086, 3.983, 11.373], [2.568, 8.235, 5.213], [3.725, 1.919, 11.291], [8.727, 3.839, 6.842], [0.408, 0.45, 12.251], [7.062, 1.154, 9.431], [7.56, 3.459, 5.753], [2.024, 3.772, 13.388], [10.188, 4.301, 6.205], [6.413, 3.15, 12.386], [1.618, 2.688, 5.364], [0.97, 7.788, 8.566], [1.252, 6.215, 8.79], [9.742, 0.982, 11.28], [4.386, 8.223, 7.29], [9.364, 2.551, 11.486], [6.209, 0.022, 7.209], [9.89, 0.791, 9.647], [0.701, 8.116, 7.032], [10.209, 9.089, 5.013], [-0.05, 4.285, 9.823], [3.591, 3.549, 11.051], [6.171, 10.5, 5.579], [0.667, 1.459, 7.469], [8.512, 6.688, 9.893], [4.901, 4.267, 10.54], [4.243, 7.394, 9.841], [5.818, 1.536, 5.118], [7.659, 10.104, 5.004], [1.819, 3.884, 7.72], [4.148, 8.184, 5.668], [5.887, 1.155, 8.319], [1.2, 8.951, 5.727], [4.926, 4.071, 5.565], [9.696, 1.158, 8.06], [5.078, 9.391, 5.078], [0.912, 3.749, 12.264], [6.237, 4.439, 11.448], [1.77, 10.483, 5.739], [5.759, 2.565, 7.528], [7.114, 7.964, 19.164], [4.055, 2.869, 22.351], [0.055, 9.872, 20.763], [6.878, 4.989, 19.054], [4.191, 1.288, 18.325], [7.618, 9.874, 18.365], [6.721, 8.118, 21.248], [1.525, 1.074, 19.179], [4.058, 6.367, 22.35], [2.912, 1.119, 22.773], [2.674, 3.387, 17.241], [5.354, 8.117, 22.721], [5.681, 3.208, 17.562], [0.057, 6.371, 20.762], [5.306, 9.871, 20.764], [1.769, 4.804, 14.562], [0.102, 4.618, 22.718], [7.831, 2.868, 20.959], [7.834, 6.369, 20.958], [7.475, 4.243, 16.968], [5.524, 9.62, 17.618], [9.164, 3.142, 17.362], [8.989, 5.712, 17.28], [5.665, 6.538, 18.555], [6.745, 0.959, 19.122], [4.094, 6.811, 15.218], [8.162, 4.619, 22.77], [2.375, 6.522, 18.643], [5.303, 2.87, 20.764], [2.914, 8.12, 22.772], [0.558, 1.088, 16.389], [1.903, 6.43, 16.82], [0.052, 2.868, 20.76], [9.307, 2.868, 22.347], [2.911, 4.619, 22.775], [7.037, 7.589, 14.483], [5.353, 4.618, 22.72], [9.31, 9.868, 22.351], [6.392, 6.262, 16.725], [9.306, 6.368, 22.348], [0.105, 1.12, 22.72], [8.969, 1.41, 16.339], [1.47, 4.619, 21.247], [2.584, 9.87, 20.96], [3.992, 9.831, 18.829], [5.306, 6.368, 20.763], [9.281, 0.512, 18.233], [7.48, 10.54, 16.463], [1.462, 4.755, 19.189], [8.164, 1.121, 22.775], [4.057, 9.869, 22.349], [6.72, 1.119, 21.249], [9.109, 8.399, 17.413], [8.496, 7.105, 15.85], [0.919, 0.886, 14.304], [2.695, 9.511, 17.451], [2.581, 2.87, 20.962], [2.584, 6.368, 20.961], [5.773, 1.197, 16.836], [5.354, 1.12, 22.722], [1.47, 1.118, 21.246], [3.105, 5.065, 15.982], [4.023, 7.758, 19.004], [7.832, 9.869, 20.967], [1.472, 8.119, 21.246], [1.019, 7.94, 19.157], [8.163, 8.116, 22.774], [0.104, 8.12, 22.719], [6.72, 4.619, 21.246], [4.076, 5.293, 18.193], [5.762, 5.974, 14.598], [4.105, 3.205, 18.678], [7.227, 2.488, 15.772], [7.579, 9.142, 9.967], [0.692, 2.83, 18.258], [9.234, 6.845, 18.993], [1.712, 9.65, 14.496], [4.746, 2.335, 13.775], [8.234, 3.202, 13.642], [4.704, 0.751, 15.322], [4.777, 4.264, 15.07], [2.295, 2.29, 13.999], [9.494, 1.51, 14.398], [6.223, 5.735, 12.496], [7.733, 5.07, 15.029], [0.783, 8.32, 12.971], [3.68, 9.133, 15.492], [8.275, 6.801, 12.762], [9.72, 7.224, 14.38], [0.636, 9.896, 18.042]]}, "notes_on_the_results": {"known_limit": "Where our DFT code holds a lanthanide's 4f shell in the core, it uses pslibrary's PAW files with an added f projector. That projector was set by agreement with VASP, so a repeat in VASP isn't wholly independent. "}, "run_times": ["melt and quench of 2 cells with the learned potential PET-MAD, 64 runs (162 atoms): 2,986 to 5,353 s each on 4 vCPUs (AMD EPYC, Intel Xeon).", "r²SCAN relaxation in our DFT code, 128 runs (162 atoms): 137 to 1,012 s each on 16 vCPUs (AMD EPYC, Intel Xeon).", "HSE06 single point in our DFT code, 4 runs (162 atoms): 480 to 729 s each on 16 vCPUs (AMD EPYC)."]}